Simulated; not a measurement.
{"formula": "Mg2FeRh3", "space_group": "P4/mmm", "property": "plasma frequency and Fermi velocity", "method": {"name": "r²SCAN", "program": "The DFT code and BoltzTraP2 26.3.1", "known_error": "In our tests on 28 metals, its plasma frequencies missed the measured ones by 13% in the median and were mostly too high, most of all in the magnets Fe and FeSn, at 1.7 and 2.6 times the measured."}, "notes": ["BoltzTraP2 interpolated the bands from 330 irreducible k-points. The sums over the Fermi surface are at 300 K, without spin–orbit coupling. The plasma frequency is Drude's, unscreened. All electrons are taken to have one mean free path λ, which isn't calculated. Correlations that make electrons heavier are left out.", "These are the figures of the magnetic order that is given, and can change much with that order.", "The remaining notes are on the crystal's structure and ground state.", "r²SCAN puts the magnetic metals Cr, Fe and Co too low in energy beside many of their compounds, so one that has been made can seem unstable, most of all where that element is among its competing phases.", "r²SCAN can give a metal moments that are too large, or that the real one lacks, and can choose the wrong order."], "structure": {"cell": {"a": 3.056, "c": 9.166}, "sites": [["Mg", "2g", 0, 0, 0.3322], ["Fe", "1a", 0, 0, 0], ["Rh", "1d", 0.5, 0.5, 0.5], ["Rh", "2h", 0.5, 0.5, 0.1548]], "relaxed_in": "r²SCAN", "starting_structure": "a calculated one from the Alexandria database"}, "values": {"plasma_frequency_eV": 5.15, "rms_fermi_velocity_1e5_m_per_s": 7.05, "resistivity_times_mean_free_path_1e-16_ohm_m2": 13.2, "lowest_plasma_frequency_eV": 2.85, "highest_plasma_frequency_eV": 5.97, "resistivity_times_mean_free_path_along_best_axis_1e-16_ohm_m2": 9.87, "resistivity_times_mean_free_path_along_worst_axis_1e-16_ohm_m2": 41.6}, "ground_state": {"method": "r²SCAN", "program": "dft", "energy_above_hull_meV_per_atom": 1, "magnetic_order": "antiferromagnetic"}, "notes_on_the_results": {"notes": ["The plasma frequency is 5.97 eV in the ab plane and 2.85 along c, with a root mean square of 5.15. On their own k-mesh, these sums have 0.29 states per eV and atom at the Fermi level.", "The resistivity times λ is 9.87 × 10⁻¹⁶ Ω m² in the ab plane and 41.6 along c, with a harmonic mean of 13.2."]}, "run_times": {"this_property": ["r²SCAN single point with band energies, 5 runs (12 atoms, 512 k-points, spin-polarised): from 19 s (bands at 63 k-points) to 52 s (bands at 144 k-points) on 16 vCPUs, summing to 2.7 min.", "BoltzTraP2, band interpolation and Boltzmann transport, 3 runs (12 atoms): from 8 s (26 bands, 63 irreducible k-points) to 14 s (26 bands, 330 irreducible k-points) on 4 vCPUs (AMD EPYC), summing to 31 s.", "Together these used 45 vCPU-minutes."]}}